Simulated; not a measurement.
{"formula": "C11H14Cl2N2Sn", "space_group": "P-1", "property": "effective masses", "method": {"name": "r²SCAN+rVV10 without spin–orbit coupling or phonons, as the bare bands' conductivity masses, averaged over each edge's carriers at 300 K", "program": "The DFT code and BoltzTraP2 26.3.1"}, "notes": ["A carrier's mass is the harmonic mean over directions.", "The distance to the next band is the least at one k-point, among the states within 0.1 eV of the edge.", "Coordinates of k are in the reciprocal axes of the conventional cell.", "The remaining notes are on the crystal's structure and ground state.", "In a crystal of molecules, the gap in r²SCAN+rVV10 was typically 35 to 45% narrower than by G₀W₀ in our tests."], "caution": "Some of these results are doubtful; see the notes after them.", "structure": {"cell": {"a": 6.989, "b": 9.461, "c": 10.536, "alpha": 73.21, "beta": 89.84, "gamma": 77.73}, "sites": [["N", "2i", 0.0821, 0.377, 0.3246], ["N", "2i", 0.1761, 0.728, 0.8033], ["H", "2i", 0.0396, 0.1142, 0.8753], ["H", "2i", 0.0319, 0.3678, 0.9258], ["H", "2i", 0.1066, 0.3646, 0.4241], ["H", "2i", 0.1707, 0.4475, 0.2759], ["H", "2i", 0.2796, 0.2612, 0.9433], ["H", "2i", 0.2452, 0.6133, 0.4687], ["H", "2i", 0.2216, 0.4249, 1.0005], ["H", "2i", 0.2652, 0.7591, 0.5396], ["H", "2i", 0.3704, 0.9425, 0.947], ["H", "2i", 0.2949, 0.8412, 0.233], ["H", "2i", 0.4465, 0.697, 0.8938], ["H", "2i", 0.4295, 0.1815, 0.3925], ["H", "2i", 0.4767, 0.6148, 0.5391], ["H", "2i", 0.4713, 0.068, 0.652], ["Sn", "2i", 0.2426, 0.51, 0.7349], ["C", "2i", 0.007, 0.1824, 0.2346], ["C", "2i", 0.0778, 1.0052, 0.8569], ["C", "2i", 0.0631, 0.04, 0.2093], ["C", "2i", 0.1425, 0.2321, 0.3012], ["C", "2i", 0.1861, 0.3738, 0.9257], ["C", "2i", 0.2594, 0.9116, 0.8955], ["C", "2i", 0.3037, 0.7731, 0.8662], ["C", "2i", 0.2534, 0.9506, 0.2513], ["C", "2i", 0.3187, 0.6396, 0.5473], ["C", "2i", 0.3269, 0.1421, 0.3413], ["C", "2i", 0.3826, 0.0013, 0.3162], ["Cl", "2i", 0.1834, 0.3011, 0.6366], ["Cl", "2i", 0.3861, 0.5661, 0.1752]], "relaxed_in": "r²SCAN+rVV10", "starting_structure": "a measured one from the Crystallography Open Database"}, "values": {"electron_mass_mₑ": 1.9, "electron_masses_by_direction_mₑ": {"at 7° from a": 0.86, "at 8° from c": 3.6, "at 2° from the normal to the ac plane": 10}, "electron_density_of_states_mass_mₑ": 2.3, "effective_density_of_conduction_states_at_300_K_per_cm3": 8.9e+19, "conduction_bottom_at": "zone-boundary point k = (0, 0.5, 0)", "distance_to_the_next_conduction_band_eV": 0.2, "hole_mass_mₑ": 6.2, "hole_masses_by_direction_mₑ": {"at 10° from [01−1]": 4.0, "at 24° from a": 6.6, "at 5° from [1−1−1]": 12}, "hole_density_of_states_mass_mₑ": 6.8, "effective_density_of_valence_states_at_300_K_per_cm3": 4.4e+20, "valence_top_at": "near k = (0.33, 0.42, 0.22)", "distance_to_the_next_valence_band_eV": 0.0}, "ground_state": {"method": "r²SCAN+rVV10", "program": "dft", "energy_above_hull_meV_per_atom": 163, "magnetic_order": "none"}, "notes_on_the_results": {"notes": ["HSE06 puts the valence top at zone-boundary point k = (0.5, 0.5, 0), so the holes' masses may differ from these.", "The remaining notes are on the crystal's structure and ground state.", "Its volume ends 6% smaller than in the measured structure from which it began. The calculation leaves out thermal and zero-point expansion."], "on_the_method": {"known_error": "We have no test on crystals of molecules or on bands as narrow as its holes', whose masses depend strongly on the functional, and whose real carriers often hop as small polarons."}}, "run_times": {"this_property": ["r²SCAN+rVV10 single point with band energies, 6 runs (60 atoms, 18 k-points): from 11 s (bands at 50 k-points) to 79 s (bands at 297 k-points) on 16 vCPUs, summing to 3.8 min.", "BoltzTraP2, band interpolation and Boltzmann transport (60 atoms, 6 bands, 575 irreducible k-points): 5 s on 4 vCPUs (Intel Xeon).", "Together these used 62 vCPU-minutes."]}}